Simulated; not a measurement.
{"property": "how strain changes a hop's barrier", "host": "zinc-blende ZnSe", "formula": "ZnSe", "defect": "Ga on a site of Zn paired with a vacancy of Zn", "symbol": "Ga_Zn–v_Zn", "method": "Plane-wave PAW DFT, in a supercell of 256 sites with one k-point away from Γ, Gaussian smearing of 0.01 eV and no symmetry, at 0 K and without vibrations, dispersion or spin–orbit coupling. The starts are the lowest form and the highest saddle of the lowest path for long-range travel that a search with elastic bands had found in r²SCAN, without strain and with an older build. That path keeps the vacancy within 5.6 Å of the guest. r²SCAN relaxed the atoms to 0.005 eV/Å without strain, and to 0.01 at each strain of the series. The saddle, to twice those forces, came from a minimum-mode search that tested its curvature and order once but not its ends, and was mostly followed by relaxations across that mode and our own Newton steps along it. HSE06 and PBEsol each moved the atoms again, without strain. Each method has its own lattice and elastic constants, and its cutoff's middle is 450 eV in r²SCAN, 390 eV in HSE06 and 390 eV in PBEsol. Each relaxed cell was searched for lower electronic states. A strained one starts from the unstrained structure and magnetic order, so another form may come lower under strain. Dipoles come from the stress less the perfect supercell's, averaged over the defect's own symmetry. Charged formation energies have Kumagai and Oba's correction, with r²SCAN's static permittivity and its slope in the strain. Their dipoles take the band edge's own slope, in place of the program's estimated offset. A barrier is a plain difference of energies.", "known_error": "This kind missed its check against measurements. The main methods missed five measured migration volumes, all small, by 93% of their mean size on average. Only one was in a host with a gap, germanium, where r²SCAN has the right sign but over twice the size. No saddle's anisotropy was checked. A migration volume can depend on the supercell's size, mostly in oxides and Ge. In r²SCAN a larger supercell changed 13 of 77 migration volumes by over 10% and 0.5 Å³, with a median of 19% among those. Ten of them were among the 32 in oxides, and two among the five in Ge.", "definitions": "Strain and stress are positive in tension. The conventional cell's a lies along x and its b in the plane of x and y, and tensors are listed as xx, yy, zz, yz, xz and xy. The elastic dipole is minus the formation energy's slope in the strain, with the atoms' chemical potentials fixed. The relaxation volume is that energy's slope in the pressure, where 1 Å³ is 6.24 meV/GPa. It's the crystal's change of volume at a fixed number of sites. An atom's listed neighbours are only its nearest, and may leave out bonds that are over about a tenth longer. So these volumes and the series leave out the new site that a vacancy's atom may take elsewhere, which its formation volume and enthalpy would include. A charged defect's values depend on where its electrons go, and have the Fermi level tied to the valence band's top unless they name the conduction band. Where a strain splits either edge, dipoles and slopes take its mean. The barrier is the saddle's energy over the lowest form's, which needn't lie beside it, and leaves out the defect's formation. The migration dipole is the saddle's less the mean over the lowest form's orientations, and a positive migration volume means that pressure raises the barrier. Under biaxial strain the crystal is a film on the named plane with a free face, and under uniaxial stress a bar along the named direction with free sides, both by linear elasticity. Slopes are for the printed orientation under each equivalent plane or direction. The series takes at each sign the one that lowers the energy most, as if the defect could turn, and does so for the form and the saddle separately, so it gives the easiest copy of this hop, which needn't be enough for long-range travel. The barrier's slopes hold only while a strain splits the lowest form's orientations by less than kT.", "notes": ["This charge needn't be the stable one at a given Fermi level.", "The test that the saddle is of first order didn't settle."], "host_crystal": {"space_group": "F-43m", "a_b_c_Å": {"r²SCAN": [5.667, 5.667, 5.667], "HSE06": [5.701, 5.701, 5.701], "PBEsol": [5.634, 5.634, 5.634]}, "volume_per_atom_Å3": {"r²SCAN": 22.74, "HSE06": 23.16, "PBEsol": 22.35}, "bulk_modulus_GPa": {"r²SCAN": 65, "HSE06": 62, "PBEsol": 65}, "elastic_constants_in_r²SCAN_GPa": {"C11": 90, "C12": 53, "C44": 41}, "band_gap_eV": {"r²SCAN": 1.88, "HSE06": 2.34, "PBEsol": 1.24}, "gap_under_pressure_meV_per_GPa": {"r²SCAN": 65.6, "HSE06": 72.1, "PBEsol": 60.9}}, "lowest_form": {"charge": -1, "net_spin_μB": 0, "structure_in_r²SCAN": {"point_group_within_0.04_Å": "m", "in_words": "One Ga has 4 Se at 2.37 to 2.46 Å, and lies on a site of Zn, which in the perfect crystal has 4 neighbours at a mean 2.45 Å. A site of Zn, which in the perfect crystal has 4 neighbours at a mean 2.45 Å, is empty, with 4 Se at 2.30 to 2.35 Å from its middle.", "nearest_atoms_Å": ["Ga 1.40 -1.40 -0.03", "Se -0.07 2.73 1.35", "Se -2.72 2.72 -1.30", "Se -2.73 0.07 1.35", "Se -0.03 0.03 -1.29", "Se 2.85 -2.85 -1.37", "Se 2.82 -0.03 1.43", "Se 0.03 -2.82 1.43"]}, "Bader_charges_and_volumes_in_r²SCAN": "Ga +1.10 e and 14.8 Å³; the perfect host's Se -0.84 e and 30.9 Å³; the perfect host's Zn +0.84 e and 14.6 Å³", "elastic_dipole_eV": {"r²SCAN": [-4.6, -4.6, -4.9, 0.0, 0.0, -0.2], "HSE06": [-4.3, -4.3, -4.6, 0.0, 0.0, -0.3], "PBEsol": [-5.8, -5.8, -6.0, 0.0, 0.0, -0.2]}, "relaxation_volume_Å3": {"r²SCAN": -11.6, "HSE06": -11.3, "PBEsol": -14.4}, "relaxation_volume_with_the_Fermi_level_at_the_conduction_band_Å3": {"r²SCAN": -22.1, "HSE06": -22.8, "PBEsol": -24.1}}, "saddle": {"charge": -1, "net_spin_μB": 0, "structure_in_r²SCAN": {"point_group_within_0.04_Å": "mm2", "in_words": "One Ga lies between the sites, with 1 Se at 2.32 Å and 4 Se at 2.73 Å. A site of Zn, which in the perfect crystal has 4 neighbours at a mean 2.45 Å, is empty, with 3 Se at 2.28 to 2.35 Å and 1 Se at 2.62 Å from its middle. A second has the same distances.", "nearest_atoms_Å": ["Ga 0.00 0.00 0.42", "Se -2.72 2.72 -1.54", "Se 2.72 -2.72 -1.54", "Se 0.00 0.00 -1.90", "Se -2.61 -0.04 1.20", "Se 2.61 0.04 1.20", "Se -0.04 -2.61 1.20", "Se 0.04 2.61 1.20"]}, "Bader_charges_and_volumes_in_r²SCAN": "Ga +1.11 e and 14.4 Å³", "elastic_dipole_eV": {"r²SCAN": [-8.3, -8.3, -2.0, 0.0, 0.0, 1.3], "HSE06": [-8.3, -8.3, -1.9, 0.0, 0.0, 1.2], "PBEsol": [-8.9, -8.9, -3.1, 0.0, 0.0, 1.5]}, "relaxation_volume_Å3": {"r²SCAN": -15.2, "HSE06": -15.8, "PBEsol": -17.2}, "relaxation_volume_with_the_Fermi_level_at_the_conduction_band_Å3": {"r²SCAN": -25.7, "HSE06": -27.4, "PBEsol": -26.9}}, "hop": {"largest_moves_between_its_ends": "Ga by (-2.8, 2.8, 0.0) Å", "barrier_eV": {"r²SCAN": 1.66, "HSE06": 1.71, "PBEsol": 1.52}, "migration_dipole_eV": {"r²SCAN": [-3.5, -3.5, 2.7, 0.0, 0.0, 1.3], "HSE06": [-3.9, -3.9, 2.5, 0.0, 0.0, 1.2], "PBEsol": [-3.1, -3.1, 2.7, 0.0, 0.0, 1.5]}, "migration_volume_Å3": {"r²SCAN": -3.6, "HSE06": -4.5, "PBEsol": -2.8}, "slopes_of_the_barrier": {"meV_per_%_of_biaxial_strain": {"(0 0 1)": {"r²SCAN": 103, "HSE06": 107, "PBEsol": 94}, "(0 1 0), (1 0 0)": {"r²SCAN": -33, "HSE06": -31, "PBEsol": -33}}, "meV_per_%_of_strain_under_uniaxial_stress": {"[1 1 0]": {"r²SCAN": 39, "HSE06": 42, "PBEsol": 32}, "[1 -1 0]": {"r²SCAN": 65, "HSE06": 65, "PBEsol": 63}, "[1 0 -1], [0 1 1], [0 1 -1], [1 0 1]": {"r²SCAN": -17, "HSE06": -16, "PBEsol": -17}}}, "classical_rates_with_an_assumed_prefactor_of_1e13_per_s": {"at_400_°C": {"log10_of_hops_per_s": {"r²SCAN": 0.6, "HSE06": 0.2, "PBEsol": 1.7}, "factor_at_1_GPa_of_pressure": {"r²SCAN": 1.5, "HSE06": 1.6, "PBEsol": 1.4}, "range_of_the_methods_in_decades": 1.5}}}, "agreement_of_the_methods": "Each of the defect's volumes and slopes has 3 methods. Of the 10 that aren't close to zero, they agree on every sign, and their range is a median 10% of the largest size.", "series_in_r²SCAN": {"hydrostatic_pressure": {"volume_change_%": [-1.5, 0.0, 1.5], "pressure_GPa": [1.01, 0.0, -0.94], "lowest_form": {"mean_distance_from_Ga_to_its_4_nearest_Se_Å": [2.426, 2.435, 2.444], "mean_distance_from_an_empty_site_of_Zn_to_its_neighbours_Å": [2.274, 2.311, 2.348]}, "saddle": {"mean_distance_from_Ga_to_its_1_nearest_Se_Å": [2.311, 2.318, 2.325], "mean_distance_from_an_empty_site_of_Zn_to_its_neighbours_Å": [2.375, 2.4, 2.426]}, "barrier_eV": [1.636, 1.659, 1.68]}, "biaxial_strain_on_(0 0 1)_unless_another_is_named": {"strain_%": [-2.0, -1.0, 0.0, 1.0, 2.0], "stress_GPa": [-1.73, -0.84, 0.0, 0.78, 1.52], "volume_change_per_unit_strain": 0.83, "lowest_form": {"plane": ["(0 1 0)", "(0 1 0)", null, "(0 0 1)", "(0 0 1)"], "mean_distance_from_Ga_to_its_4_nearest_Se_Å": [2.424, 2.43, 2.435, 2.439, 2.443], "mean_distance_from_an_empty_site_of_Zn_to_its_neighbours_Å": [2.273, 2.291, 2.311, 2.333, 2.356]}, "saddle": {"plane": ["(0 0 1)", "(0 0 1)", null, "(0 1 0)", "(0 1 0)"], "mean_distance_from_Ga_to_its_1_nearest_Se_Å": [2.324, 2.321, 2.318, 2.324, 2.329], "mean_distance_from_an_empty_site_of_Zn_to_its_neighbours_Å": [2.374, 2.387, 2.4, 2.415, 2.432]}, "barrier_eV": [1.457, 1.558, 1.659, 1.622, 1.568]}, "uniaxial_stress_along_[1 1 0]_unless_another_is_named": {"strain_%": [-1.0, 0.0, 1.0], "stress_GPa": [-0.83, 0.0, 0.8], "volume_change_per_unit_strain": 0.42, "lowest_form": {"direction": ["[1 0 -1]", null, "[1 -1 0]"], "mean_distance_from_Ga_to_its_4_nearest_Se_Å": [2.432, 2.435, 2.436], "mean_distance_from_an_empty_site_of_Zn_to_its_neighbours_Å": [2.3, 2.311, 2.322]}, "saddle": {"direction": ["[1 -1 0]", null, "[1 0 -1]"], "mean_distance_from_Ga_to_its_1_nearest_Se_Å": [2.32, 2.318, 2.322], "mean_distance_from_an_empty_site_of_Zn_to_its_neighbours_Å": [2.391, 2.4, 2.409]}, "barrier_eV": [1.595, 1.659, 1.644]}}, "run_times": ["r²SCAN relaxation and search for lower states of the perfect supercell, in the DFT code (256 atoms): 343 s on 32 vCPUs (Intel Xeon).", "r²SCAN relaxation and search for lower states, in the DFT code (255 atoms): 651 s on 32 vCPUs (AMD EPYC 9755).", "r²SCAN relaxations and searches for lower states under strain of the perfect supercell, in the DFT code, 5 runs (256 atoms): 743 to 1,732 s each on 32 vCPUs (AMD EPYC 9755, Intel Xeon 6975P-C).", "r²SCAN relaxations and searches for lower states under strain, in the DFT code (255 atoms): 4,148 s on 32 vCPUs (AMD EPYC 9755).", "r²SCAN saddle search and search for lower states, in the DFT code (255 atoms): 3,719 s on 32 vCPUs (AMD EPYC 9755).", "r²SCAN saddle searches and searches for lower states under strain, in the DFT code (255 atoms): 7,638 s on 32 vCPUs (AMD EPYC 9755).", "HSE06 relaxation and search for lower states of the perfect supercell, in the DFT code (256 atoms): 89 s on one H100.", "HSE06 relaxation and search for lower states, in the DFT code (255 atoms): 98 s on one H100.", "HSE06 saddle search and search for lower states, in the DFT code (255 atoms): 103 s on one H100.", "PBEsol relaxation and search for lower states of the perfect supercell, in the DFT code (256 atoms): 365 s on 32 vCPUs (AMD EPYC 9755).", "PBEsol relaxation and search for lower states, in the DFT code (255 atoms): 496 s on 32 vCPUs (AMD EPYC 9755).", "PBEsol saddle search and search for lower states, in the DFT code (255 atoms): 371 s on 32 vCPUs (Intel Xeon 6975P-C)."]}